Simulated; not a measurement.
{"formula": "V4CrRu3", "space_group": "Pmmm", "property": "magnetic ground state among collinear orders", "method": {"name": "r²SCAN", "program": "dft", "known_error": "On metals of V to Ni other than oxides and halides in our tests, it told rightly whether a magnet has a net moment or is an antiferromagnet in 82 of 96, made strong magnets' net moments 14% too large on average, and gave moments to 13 of 22 that have no magnetic order. Its competing phases and elements may have used any of our builds. Put on one zero, their energies agreed within 0.13 meV per atom in nine of ten, but about one magnetic run in fifty ended in another state."}, "notes": ["The moments are spins alone, and a site's is that within a sphere whose radius is about 0.4 of its atom's shortest bond.", "A label such as V1 counts that element's sites, in the structure's order.", "The polarisation is averaged over about 0.1 eV.", "Moments that are too large can reverse the polarisation's sign, as they do in iron.", "r²SCAN puts the magnetic metals Cr, Fe and Co too low in energy beside many of their compounds, so one that has been made can seem unstable, most of all where that element is among its competing phases.", "In our tests r²SCAN made most magnetic metals' net moments too large, a few by over half. A weak moment can be several times too large, and even a large one may not be real."], "caution": "Some of these results are doubtful; see the notes after them.", "structure": {"cell": {"a": 2.972, "b": 4.218, "c": 8.427}, "sites": [["V", "1a", 0, 0, 0], ["V", "1c", 0, 0, 0.5], ["V", "2r", 0, 0.5, 0.2409], ["Cr", "1f", 0.5, 0.5, 0], ["Ru", "1h", 0.5, 0.5, 0.5], ["Ru", "2s", 0.5, 0, 0.252]], "relaxed_in": "r²SCAN", "starting_structure": "a calculated one from the Alexandria database"}, "values": {"magnetic_order": "ferrimagnetic", "kind_of_order_is_decided_in_this_method": true, "net_moment_μB_per_formula_unit": 1.54, "magnetisation_T": 0.17, "site_moments_μB": {"V1": 1.05, "V2": 0.6, "V3": 0.86, "Cr": -1.43, "Ru1": -0.2, "Ru2": -0.26}, "spin_polarisation_at_fermi_level_percent": 67, "list_of_orders": [{"order": "the ground state's order (spins opposed in all of the Cr–V3 pairs at 2.52 Å, all of the Cr–V1 pairs at 2.58 Å and none of the V2–V2 pairs at 4.22 Å)", "energy_meV_per_magnetic_atom": 0}, {"order": "spins opposed in all of the V2–V2 pairs at 4.22 Å (0.4 μB on only 1/4 of the V and 0.1 μB on Cr)", "energy_meV_per_magnetic_atom": 27}, {"order": "spins opposed in all of the V2–V2 pairs at 4.22 Å (0.3 μB on only 1/4 of the V and no moment on Cr)", "energy_meV_per_magnetic_atom": 27}]}, "ground_state": {"method": "r²SCAN", "program": "dft", "energy_above_hull_meV_per_atom": 11}, "notes_on_the_results": {"notes": ["By their coarse meshes of k-points, the list's energies can be several meV off.", "Spins are opposed in all of the Cr–V3 pairs at 2.52 Å and in all of the Cr–V1 pairs at 2.58 Å.", "This is the lowest state found from 35 collinear starts. The list's distances and energies, per V or Cr atom, are from rougher runs with fewer k-points, on the structure relaxed from parallel spins. Some spins of a parallel start turned over by themselves, so there is no relaxed parallel state to compare with. The list leaves out further states, from +28 up."]}}